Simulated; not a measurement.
{"formula": "Sc4CoPt2Zn", "space_group": "R-3m", "property": "altermagnetism and spin splitting", "method": {"name": "r²SCAN", "program": "dft", "known_error": "Its classing of a given order agreed with a second analysis for all 137 antiferromagnets in our tests, so it is as sure as the calculated order and structure."}, "notes": ["The values leave out spin–orbit coupling.", "The remaining notes are on the crystal's structure and ground state.", "r²SCAN puts the magnetic metals Cr, Fe and Co too low in energy beside many of their compounds, so one that has been made can seem unstable, most of all where that element is among its competing phases.", "r²SCAN can give a metal moments that are too large, or that the real one lacks, and can choose the wrong order."], "values": {"is_altermagnet": false, "largest_spin_moment_within_a_sphere_μB": 1.6}, "structure": {"cell": {"a": 4.611, "c": 22.648}, "sites": [["Sc", "6c", 0, 0, 0.122], ["Sc", "6c", 0, 0, 0.3725], ["Co", "3a", 0, 0, 0], ["Pt", "6c", 0, 0, 0.2497], ["Zn", "3b", 0, 0, 0.5]], "relaxed_in": "r²SCAN", "starting_structure": "a calculated one from the Alexandria database"}, "ground_state": {"method": "r²SCAN", "program": "dft", "energy_above_hull_meV_per_atom": 5, "magnetic_order": "antiferromagnetic"}, "notes_on_the_results": {"notes": ["In the calculated order, spins are opposed in 2/3 of the Co–Co pairs at 4.61 Å. The real crystal's pattern can be another.", "It isn't an altermagnet, since a translation takes one spin's atoms to the other's, which makes the two spins' bands the same at every k-point. None of the orders that were searched is one."]}}